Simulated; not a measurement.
{"formula": "C8H6Cl4CuN4", "space_group": "P2_1/c", "property": "relaxed structure and formation energy", "method": {"name": "r²SCAN+rVV10", "program": "dft", "known_error": "On molecular and organic crystals with hydrogen in our tests, none with a Hubbard U, it put 14 formation energies 0.1 eV per atom below their measured enthalpies, and made volumes 5% too small, on average. Its competing phases and elements may have used any of our builds. Put on one zero, their energies agreed within 0.13 meV per atom in nine of ten, but about one magnetic run in fifty ended in another state."}, "notes": ["The hull is built from a list of measured and predicted phases of these elements, in the same method. Most of those were relaxed by a learned potential and then loosely by DFT, which in a few left the potential's cell as it was.", "In our tests the cohesive energies of 22 transition metals missed by 0.4 eV per atom on average, and a compound carries its elements' errors in proportion.", "The formation energy leaves out zero-point energy, which matters with so much hydrogen.", "The cohesive energy is relative to free atoms, and not to free molecules.", "An organic compound can lie far above the hull and still keep, since its bonds change only over high barriers.", "The groups are judged by their atoms' distances, and leave out bonds to metals.", "A label such as C1 counts that element's sites, in the structure's order.", "The formation energy is relative to fcc Cu, graphite, N₂ molecules, H₂ molecules and Cl₂ molecules.", "Our list of phases has no other structure of this formula, so none was compared.", "r²SCAN binds monovalent Cu in halides too weakly against divalent Cu and the metal, by 0.3 to 0.5 eV for each Cu atom in our tests against measurement. So it makes the real CuCl, CuBr and CuI unstable, and halides with less Cu too stable.", "Its gap is called direct or indirect in the zone of the magnetic cell, which is twice as large as the crystal's primitive cell and folds its bands.", "Without a U, the gap in r²SCAN+rVV10 of a compound with moments on an open d shell can be several times too narrow.", "r²SCAN+rVV10 can choose the wrong magnetic order, or give one to a crystal that really has none."], "structure": {"cell": {"a": 3.661, "b": 9.796, "c": 15.956, "beta": 99.34}, "sites": [["Cu", "2a", 0, 0, 0], ["C", "4e", 0.0115, 0.1248, 0.1688], ["C", "4e", 0.04, 0.231, 0.2272], ["C", "4e", 0.1586, 0.2258, 0.568], ["C", "4e", 0.1947, 0.1235, 0.6294], ["N", "4e", 0.0665, 0.1485, 0.0891], ["N", "4e", 0.1313, 0.1426, 0.7073], ["H", "4e", 0.0127, 0.7147, 0.2086], ["H", "4e", 0.0591, 0.522, 0.3148], ["H", "4e", 0.2034, 0.2085, 0.5036], ["Cl", "4e", 0.3259, 0.5386, 0.103], ["Cl", "4e", 0.4384, 0.6274, 0.5823]], "relaxed_in": "r²SCAN+rVV10", "before_relaxation": {"source": "a measured one from the Crystallography Open Database", "space_group": "P2_1/c", "cell": {"a": 3.718, "b": 9.837, "c": 16.171, "beta": 98.87}, "sites": [["Cu", "2a", 0, 0, 0], ["C", "4e", 0.0129, 0.128, 0.1689], ["C", "4e", 0.0403, 0.231, 0.2253], ["C", "4e", 0.1594, 0.222, 0.5694], ["C", "4e", 0.1909, 0.12, 0.6329], ["N", "4e", 0.0645, 0.1502, 0.0905], ["N", "4e", 0.133, 0.1431, 0.708], ["H", "4e", 0.0095, 0.7113, 0.22], ["H", "4e", 0.0436, 0.5391, 0.3145], ["H", "4e", 0.2034, 0.2015, 0.5144], ["Cl", "4e", 0.3222, 0.5377, 0.1031], ["Cl", "4e", 0.438, 0.6262, 0.5792]]}}, "values": {"formation_energy_eV_per_atom": -0.119, "energy_above_hull_meV_per_atom": 276, "cohesive_energy_eV_per_atom": 4.65, "band_gap_eV": 1.43, "gap_is_direct": false, "least_direct_gap_eV": 1.51, "density_g_per_cm3": 2.14, "volume_Å3_per_atom": 12.28, "magnetic_order": "antiferromagnetic", "kind_of_order_is_decided_in_this_method": true, "net_moment_μB_per_formula_unit": 0.0, "covalent_groups_of_non_metals_per_formula_unit": {"C4H3ClN2": 2}, "dimensions_of_bonding": 0, "is_polar": false, "nearest_neighbours_Å": {"C–H": 1.08, "C–N": 1.32, "C–Cl": 1.73, "Cu–N": 2.02, "Cu–Cl": 2.27}, "neighbours": {"Cu": "2 N at 2.02 Å (180° apart) and 4 Cl (2 at 2.27 and 2 at 2.90 Å) [CuN₂Cl₄ octahedron, uneven bonds]", "C1, C2 and C3": "1 H at 1.08 Å, 1 N at 1.33 to 1.34 Å and 1 C at 1.39 Å (N–C–C 119 to 122°)", "C4": "1 N at 1.32 Å, 1 C at 1.39 Å (N–C–C 123°) and 1 Cl at 1.73 Å", "N1": "2 C at 1.33 and 1.34 Å (119° apart) and 1 Cu at 2.02 Å", "N2": "2 C at 1.32 and 1.33 Å (116° apart)", "H1, H2 and H3": "1 C at 1.08 Å", "Cl1": "1 C at 1.73 Å", "Cl2": "2 Cu at 2.27 and 2.90 Å (89° apart)"}, "shortest_distances_of_other_pairs_Å": {"Cu–C": 2.92, "Cu–Cu": 3.66}, "lowest_mixture_of_other_formulas": [{"formula": "NH4Cl", "space_group": "P-43m", "share_of_atoms": 0.391, "formation_energy_eV_per_atom": -0.706, "structure_is_from": "the Materials Project"}, {"formula": "C", "share_of_atoms": 0.341}, {"formula": "CuCl2", "space_group": "C2/m", "share_of_atoms": 0.13, "formation_energy_eV_per_atom": -0.804, "structure_is_from": "the Materials Project"}, {"formula": "N2", "space_group": "P4_2/mnm", "share_of_atoms": 0.109, "formation_energy_eV_per_atom": -0.047, "structure_is_from": "the Materials Project"}, {"formula": "C2Cl6", "space_group": "Pnma", "share_of_atoms": 0.029, "formation_energy_eV_per_atom": -0.301, "structure_is_from": "the Materials Project"}], "energy_above_that_mixture_meV_per_atom": 276}, "measured": ["Measured at 123 K: a = 3.718 Å, b = 9.837 Å, c = 16.171 Å and β = 98.87° (Herringer et al., Dalton transactions, 2010; COD 7024937). The relaxed volume is 3.4% smaller. In the measured cell, the relaxed fractional coordinates put every atom but H within 0.07 Å of its measured place, and every H within 0.19 Å. A measured place of H is often rough, above all where it was found with X-rays, which hardly see H and put it too near the atom that it is bonded to. One C atom's nearest N in the measured crystal lies at 1.29 Å, and in the relaxed one those two lie 1.31 Å apart. Either the calculation or the measurement may be at fault, since published coordinates are often much less sure than the cell.", "Measured: volume 12.70 Å³/atom (123 K, diffraction)."], "notes_on_the_results": {"notes": ["DFT reaches this structure both by itself and after a learned potential has taken the relaxation's first steps. No distortion of lower symmetry was looked for, except any that an order of spins or orbitals brings, so the crystal may be unstable against one.", "Through its 2 N and 4 Cl, Cu shares edges with 2 Cu. That count leaves out C.", "The strongest bonds, judged by their lengths, form separate CuC₈N₄H₆Cl₄ groups, and the shortest contact between those is N–H at 2.40 Å. Between atoms other than H it is Cu–Cl at 2.90 Å."]}, "run_times": {"relaxation_and_ground_state": ["The learned potential PET-MAD, first guess at the structure, which DFT may not use (46 atoms): 27 s on 4 vCPUs (AMD EPYC).", "r²SCAN+rVV10 single point, 11 runs (spin-polarised): from 10 s (46 atoms, 12 k-points, light settings) to 29 s (92 atoms, 6 k-points, light settings) on 16 vCPUs (Intel Xeon), summing to 3.5 min.", "r²SCAN+rVV10 single point (46 atoms, 10 k-points, light settings): 16 s on 4 vCPUs (Intel Xeon).", "r²SCAN+rVV10 relaxation, 4 runs (spin-polarised): from 31 s (46 atoms, 10 k-points, 9 steps) to 80 s (46 atoms, 20 k-points, 11 steps) on 16 vCPUs (Intel Xeon), summing to 3.8 min.", "r²SCAN+rVV10 single point with band energies, 3 runs (92 atoms, 36 k-points, spin-polarised): from 1.8 min (bands at 10 k-points) to 3.2 min (bands at 48 k-points) on 16 vCPUs (Intel Xeon), summing to 6.9 min.", "Together these used 3.8 vCPU-hours."]}}